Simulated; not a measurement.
{"conductor": "Al3Sc (L12)", "space_group": "Pm-3m (221)", "shape": "a free-standing (111) film", "atoms_in_the_bare_cut's_repeat": "Al15Sc5", "nominal_thickness_nm_at_r²SCAN's_lattice": 1.18, "series": ["The (111) films of Al3Sc (L12)", "Conductors' bare films of about 1.15 nm in thickness"], "about": "The ballistic conductance counts the channels that are open along the current, with the atoms at rest. It's the most that this perfect periodic structure could pass, with ideal contacts, and isn't a resistivity: a real line conducts far less once it's longer than a mean free path, and roughness can scatter its surface's states most.", "method": "Plane-wave PAW DFT in VASP, in r²SCAN, PBEsol and RPBE, at 450 eV, with the datasets Al and Sc_sv, about 15 Å of vacuum and no dipole correction. The structure is r²SCAN's, and in PBEsol and RPBE it's scaled evenly to that method's own bulk volume, without being relaxed again. The self-consistent run, which gives the work function, has a Gaussian smearing of 0.06 eV, and k-points that span 60 Å or more. In its fixed potential we took the bands and their slopes at 204 k-points in r²SCAN, on a mesh that is 2 times as fine near the Fermi level. Our own script then continued each level linearly across its cell of that mesh, found the chemical potential at 300 K, and averaged the number of open channels over the electrons' energies. The bulk's values are calculated likewise, along the same direction. The nominal thickness is that of a layer that holds the conductor's atoms at the bulk's mean volume for an atom. The excess energy is at 0 K, over as much of the bulk crystal as its atoms make. 1 fΩ m² is 10⁻¹⁵ Ω m², and one quantum is 77.5 µS.", "structure_found_by": "It's a flat cut through the crystal. It keeps r²SCAN's bulk lattice along its plane, in the shortest repeat. PBEsol relaxed all its atoms, both as cut and from a shaken start with no symmetry. The shaken one ended no lower, to within 7 meV, so r²SCAN then relaxed the other. Longer repeats and other packings weren't searched, so it needn't be the lowest form, and a real film might reconstruct or break up. r²SCAN's relaxation has 0.1 eV of smearing, and k-points that span 40 Å or more. With those it also tried a start with parallel moments and one with mixed signs. No moment of 0.1 μB stayed that lowers the cell by 3 meV, so the final runs start with no spin.", "tests": "Our sums gave free electrons' exact conductance within 1% in one, two and three dimensions, but they can miscount at a node or a small gap, usually upwards, unless the mesh there is very fine. Several metals' bulk conductances are within about 1% of those that a second code, our DFT code, gave by another method, and CoSi's and CuAl2's within 3%. A finer mesh moved most tested bulks' by at most about 1%. In seven films, of Cu, Ru, Mo, NiAl, MoP, CoSi and NbAs, a cutoff of 600 eV, 5 Å more vacuum, denser k-points or a finer mesh for the bands moved r²SCAN's conductance by at most 1.1%, its excess energy by 0.4% and its work function by 0.03 eV (0.7%). ", "lab_check": "The conductance hasn't been checked against measurements. The work functions missed our check, on 24 clean faces of ten elements, in films of 1.5 nm or more, against Derry, Kern and Worth's recommended values (as arXiv:1902.07811 quotes them). On average r²SCAN's were 0.28 eV (5.9%) off, PBEsol's 0.20 eV (4.2%) and RPBE's 0.41 eV (8.7%), mostly too low, where our mark was 5%. Their changes between faces were 38 to 43% off, against a mark of 35%, though about 89% had the right sign.", "results": {"r²SCAN": {"ballistic_conductance_along": {"[10-1]": {"in_quanta_of_2e2_over_h_per_nm_of_width": 5.08, "per_area_of_the_cross_section_per_fOhm_m2": 0.334, "the_bulk's_per_fOhm_m2": 0.571, "over_the_bulk's": 0.584, "quanta_with_the_chemical_potential_shifted_by_eV": {"-0.2": 5.14, "-0.1": 5.14, "+0.1": 5.97, "+0.2": 6.77}, "conductivity_over_the_bulk's_if_all_states_had_one_lifetime": 0.316}, "[1-21]": {"in_quanta_of_2e2_over_h_per_nm_of_width": 4.92, "per_area_of_the_cross_section_per_fOhm_m2": 0.323, "the_bulk's_per_fOhm_m2": 0.562, "over_the_bulk's": 0.575, "quanta_with_the_chemical_potential_shifted_by_eV": {"-0.2": 5.27, "-0.1": 5.13, "+0.1": 5.91, "+0.2": 6.78}, "conductivity_over_the_bulk's_if_all_states_had_one_lifetime": 0.316}}, "density_of_states_at_the_chemical_potential_per_eV_and_atom_of_the_conductor": 0.321, "the_bulk's_density_of_states": 0.291, "work_function_eV": 4.31, "excess_energy_eV_per_atom": 0.245, "excess_energy_per_nominal_surface_J_m2": 1.36}, "PBEsol": {"lengths_scaled_by": 0.9967, "ballistic_conductance_along": {"[10-1]": {"in_quanta_of_2e2_over_h_per_nm_of_width": 5.21, "per_area_of_the_cross_section_per_fOhm_m2": 0.343, "the_bulk's_per_fOhm_m2": 0.576, "over_the_bulk's": 0.596, "quanta_with_the_chemical_potential_shifted_by_eV": {"-0.2": 6.15, "-0.1": 5.12, "+0.1": 6.19, "+0.2": 6.68}, "conductivity_over_the_bulk's_if_all_states_had_one_lifetime": 0.318}, "[1-21]": {"in_quanta_of_2e2_over_h_per_nm_of_width": 5.08, "per_area_of_the_cross_section_per_fOhm_m2": 0.335, "the_bulk's_per_fOhm_m2": 0.567, "over_the_bulk's": 0.59, "quanta_with_the_chemical_potential_shifted_by_eV": {"-0.2": 6.26, "-0.1": 5.11, "+0.1": 6.13, "+0.2": 6.64}, "conductivity_over_the_bulk's_if_all_states_had_one_lifetime": 0.318}}, "density_of_states_at_the_chemical_potential_per_eV_and_atom_of_the_conductor": 0.357, "the_bulk's_density_of_states": 0.31, "work_function_eV": 4.3, "excess_energy_eV_per_atom": 0.252, "excess_energy_per_nominal_surface_J_m2": 1.41}, "RPBE": {"lengths_scaled_by": 1.0122, "ballistic_conductance_along": {"[10-1]": {"in_quanta_of_2e2_over_h_per_nm_of_width": 5.29, "per_area_of_the_cross_section_per_fOhm_m2": 0.343, "the_bulk's_per_fOhm_m2": 0.562, "over_the_bulk's": 0.611, "quanta_with_the_chemical_potential_shifted_by_eV": {"-0.2": 6.31, "-0.1": 5.05, "+0.1": 5.95, "+0.2": 6.61}, "conductivity_over_the_bulk's_if_all_states_had_one_lifetime": 0.332}, "[1-21]": {"in_quanta_of_2e2_over_h_per_nm_of_width": 5.17, "per_area_of_the_cross_section_per_fOhm_m2": 0.335, "the_bulk's_per_fOhm_m2": 0.556, "over_the_bulk's": 0.603, "quanta_with_the_chemical_potential_shifted_by_eV": {"-0.2": 6.42, "-0.1": 5.04, "+0.1": 5.9, "+0.2": 6.59}, "conductivity_over_the_bulk's_if_all_states_had_one_lifetime": 0.332}}, "density_of_states_at_the_chemical_potential_per_eV_and_atom_of_the_conductor": 0.365, "the_bulk's_density_of_states": 0.328, "work_function_eV": 4.14, "excess_energy_eV_per_atom": 0.206, "excess_energy_per_nominal_surface_J_m2": 1.11}}, "agreement_on_the_conductance_per_area": {"[10-1]": {"range_across_methods_as_percent_of_their_mean": 3, "it_is": "below the bulk's in every method"}, "[1-21]": {"range_across_methods_as_percent_of_their_mean": 4, "it_is": "below the bulk's in every method"}}, "inside_the_film": {"about": "In r²SCAN. The shares of the conductance along [10-1] weigh each state by its projections on the atoms' spheres, which favour d orbitals.", "layers": 5, "spacings_of_the_top_layers_in_the_bulk_and_here_A": [[2.359, 2.419], [2.359, 2.381], [2.359, 2.381]], "percent_of_the_conductance_by_layer_from_the_top": [["Al3Sc", 21.1], ["Al3Sc", 19.4], ["Al3Sc", 19.0], ["Al3Sc", 19.4], ["Al3Sc", 21.1]]}, "structure_in_r²SCAN": {"repeat_A": [[5.7793, 0.0, 0.0], [2.8897, 5.0051, 0.0]], "currents'_directions": {"[10-1]": [1.0, 0.0, 0.0], "[1-21]": [0.0, -1.0, 0.0]}, "atoms_A": [["Al", 7.198, 4.156, 7.363], ["Al", 5.779, 1.699, 7.363], ["Al", 4.361, 4.156, 7.363], ["Sc", 2.89, 1.668, 7.512], ["Al", 4.356, 2.515, 9.806], ["Al", 2.89, -0.025, 9.806], ["Al", 1.423, 2.515, 9.806], ["Sc", 0.0, 0.0, 9.859], ["Al", 1.445, 0.834, 12.2], ["Al", 2.89, 3.337, 12.2], ["Al", 4.334, 0.834, 12.2], ["Sc", 5.779, 3.337, 12.2], ["Al", 7.202, 4.158, 14.594], ["Al", 5.779, 1.694, 14.594], ["Al", 4.356, 4.158, 14.594], ["Sc", 2.89, 1.668, 14.541], ["Al", 4.361, 2.518, 17.037], ["Al", 2.89, -0.031, 17.037], ["Al", 1.418, 2.518, 17.037], ["Sc", 0.0, 0.0, 16.888]]}, "run_times": ["r²SCAN relaxation of a bulk crystal, in VASP (4 atoms): 21 s on 16 vCPUs (AMD EPYC).", "r²SCAN bands of a bulk crystal, in VASP (4 atoms): 249 s on 32 vCPUs (Intel Xeon).", "PBEsol relaxation of a bulk crystal, in VASP, 2 runs (4 atoms): 11 to 19 s each on 16 vCPUs (AMD EPYC).", "PBEsol bands of a bulk crystal, in VASP (4 atoms): 132 s on 32 vCPUs (AMD EPYC).", "RPBE relaxation of a bulk crystal, in VASP, 2 runs (4 atoms): 11 to 17 s each on 16 vCPUs (AMD EPYC).", "RPBE bands of a bulk crystal, in VASP (4 atoms): 50 s on 32 vCPUs (AMD EPYC).", "PBEsol relaxation of a film, in VASP, 2 runs (20 atoms): 156 to 313 s each on 32 vCPUs (AMD EPYC).", "r²SCAN relaxation of a film, in VASP (20 atoms): 319 s on 32 vCPUs (AMD EPYC).", "r²SCAN single point of a film, in VASP, 2 runs (20 atoms): 360 to 394 s each on 32 vCPUs (AMD EPYC).", "r²SCAN bands of a film, in VASP (20 atoms): 3,185 s on 32 vCPUs (Intel Xeon).", "r²SCAN single point of a bulk crystal, in VASP (4 atoms): 198 s on 16 vCPUs (AMD EPYC).", "PBEsol bands of a film, in VASP (20 atoms): 1,450 s on 32 vCPUs (AMD EPYC).", "PBEsol single point of a bulk crystal, in VASP (4 atoms): 56 s on 16 vCPUs (AMD EPYC).", "RPBE bands of a film, in VASP (20 atoms): 995 s on 32 vCPUs (AMD EPYC).", "RPBE single point of a bulk crystal, in VASP (4 atoms): 57 s on 16 vCPUs (Intel Xeon)."]}